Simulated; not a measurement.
{"formula": "InGe2TaO8", "space_group": "I-4m2", "property": "effective masses", "method": {"name": "r²SCAN without spin–orbit coupling or phonons, as the bare bands' conductivity masses, averaged over each edge's carriers at 300 K", "program": "The DFT code and BoltzTraP2 26.3.1", "known_error": "We have no test on bands as narrow as its holes', whose masses depend strongly on the functional, and whose real carriers often hop as small polarons, while in our tests the electrons' masses of 12 semiconductors were 8% off HSE06's."}, "notes": ["A carrier's mass is the harmonic mean over directions.", "The distance to the next band is the least at one k-point, among the states within 0.1 eV of the edge.", "Coordinates of k are in the reciprocal axes of the conventional cell.", "The remaining notes are on the crystal's structure and ground state.", "In a wide-gap oxide of Ti, V, Nb, Ta, Mo or W, the gap in r²SCAN is typically 0 to 15% below the measured edge of absorption, by our tests."], "caution": "Some of these results are doubtful; see the notes after them.", "values": {"electron_mass_mₑ": 0.38, "electron_masses_by_direction_mₑ": {"in the ab plane": 0.4, "along c": 0.34}, "electron_density_of_states_mass_mₑ": 0.37, "effective_density_of_conduction_states_at_300_K_per_cm3": 5.7e+18, "conduction_bottom_at": "Γ", "distance_to_the_next_conduction_band_eV": 0.53, "hole_mass_mₑ": 3.1, "hole_masses_by_direction_mₑ": {"in the ab plane": 3.5, "along c": 2.4}, "hole_density_of_states_mass_mₑ": 12, "effective_density_of_valence_states_at_300_K_per_cm3": 1e+21, "valence_top_at": "near k = (0, 0, 0.18)", "distance_to_the_next_valence_band_eV": 0.05}, "structure": {"cell": {"a": 6.61, "c": 6.259}, "sites": [["In", "2a", 0, 0, 0], ["Ge", "2b", 0, 0, 0.5], ["Ge", "2c", 0, 0.5, 0.25], ["Ta", "2d", 0, 0.5, 0.75], ["O", "8i", 0.199, 0, 0.317], ["O", "8i", 0.3191, 0, 0.9537]], "relaxed_in": "r²SCAN", "starting_structure": "a calculated one from the Alexandria database"}, "ground_state": {"method": "r²SCAN", "program": "dft", "energy_above_hull_meV_per_atom": 92, "magnetic_order": "none"}, "notes_on_the_results": {"notes": ["The valence band comes within 0.02 eV of its top at Γ too.", "HSE06 puts the valence top at zone-boundary point k = (0.5, 0.5, 0), so the holes' masses may differ from these."]}, "run_times": {"this_property": ["r²SCAN single point with band energies, 3 runs (12 atoms, 4×4×4 k-mesh): from 7 s (bands at 1 k-point) to 14 s (bands at 59 k-points) on 4 vCPUs (AMD EPYC), summing to 30 s.", "r²SCAN single point with band energies, 4 runs (12 atoms, 4×4×4 k-mesh): from 12 s (bands at 279 k-points) to 15 s (bands at 320 k-points) on 16 vCPUs (AMD EPYC), summing to 53 s.", "BoltzTraP2, band interpolation and Boltzmann transport (12 atoms, 6 bands, 584 irreducible k-points): 35 s on 4 vCPUs (AMD EPYC).", "Together these used 18 vCPU-minutes."]}}